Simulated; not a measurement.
{"formula": "EuMoO4F", "space_group": "P2_1/c", "property": "orbital make-up of the electronic states", "method": {"name": "r²SCAN, with Löwdin's projections of the states", "program": "our DFT code", "known_error": "In our tests on 61 crystals, our DFT code and VASP agreed within 0.05 eV on a centre and 1 point on a share nine times in ten, but another choice of orbitals often changes a share by 10 to 60% of itself, and typically moves a centre by 0.1 eV, or by 0.3 for an early metal's d and 0.7 for a metal's p."}, "notes": ["Our DFT code projects the states on free atoms' orbitals, made orthogonal by Löwdin's method, and our own script averages over energy, so counts and shares are approximate.", "A shell's centre is the mean energy of the middle 80% of its filled states, over all its element's atoms, and its marks are the means around their 10% and 90% points. Its count includes its share of the bonds, so a formally empty shell has one too.", "What a shell has below the lowest energy that is counted, as in the 2s bands of N, O and F, is left out, so its count can be short.", "Energies are from the valence-band top, and states are counted down to −12 eV. A shell may have gaps between its marks, so its centre is a mean and needn't be a level. Weight in a distant band can pull a mark far out, and the centre too.", "The shares of the highest filled and the lowest empty state are means over any states that are degenerate with them. Those within 0.3 eV can differ, since a flatter band nearby can outweigh that state.", "The rest of the states lies in shells that aren't named, such as most elements' outer s, or in no orbital, as between the atoms. Most metals' empty p shells aren't projected on, so their neighbours' counts and shares take in part of that weight.", "The d shell of Eu is wide enough to take in part of the neighbours' states, so its weight in the filled states can be too high.", "These states are calculated without spin–orbit coupling, which would split Eu 4f.", "The remaining notes are on the crystal's structure and ground state.", "r²SCAN puts Eu's filled 4f levels too high, which narrows the gap of a compound of divalent Eu or closes it, and its volume can be 5% too small. It also binds trivalent Eu too weakly, by about 0.6 eV for each Eu atom beyond its usual error, in our test against measurement.", "Beside the open 4f shell of trivalent Ce, Eu or Yb, the gap in r²SCAN usually opens at the 4f levels, and was 4 to 8 times too narrow in our tests on five oxides.", "r²SCAN can choose the wrong magnetic order, or give one to a crystal that really has none."], "caution": "The crystal's structure or ground state is in some doubt; see the notes after the results.", "structure": {"cell": {"a": 5.287, "b": 12.452, "c": 6.737, "beta": 112.89}, "sites": [["Eu", "4e", 0.1373, 0.0541, 0.2982], ["Mo", "4e", 0.424, 0.1423, 0.8699], ["O", "4e", 0.2039, 0.0636, 0.9638], ["O", "4e", 0.2673, 0.6558, 0.411], ["O", "4e", 0.3047, 0.2275, 0.2896], ["O", "4e", 0.4969, 0.071, 0.6648], ["F", "4e", 0.0387, 0.5985, 0.9554]], "relaxed_in": "r²SCAN", "starting_structure": "a calculated one from the Materials Project"}, "values": {"filled_shells": {"Eu 5d": {"electrons_per_atom": 1.0, "centre_eV": -3.08, "lower_mark_eV": -4.4, "upper_mark_eV": -1.1}, "Eu 4f": {"electrons_per_atom": 6.1, "centre_eV": -0.73, "lower_mark_eV": -1.7, "upper_mark_eV": -0.1}, "Mo 4d": {"electrons_per_atom": 3.4, "centre_eV": -3.77, "lower_mark_eV": -4.4, "upper_mark_eV": -2.6}, "O 2p": {"electrons_per_atom": 4.7, "centre_eV": -2.04, "lower_mark_eV": -4.1, "upper_mark_eV": -0.5}, "F 2p": {"electrons_per_atom": 5.5, "centre_eV": -2.56, "lower_mark_eV": -3.8, "upper_mark_eV": -1.2}}, "shares_within_0.3_eV_of_the_valence_band_top_percent": {"Eu 4f": 74, "O 2p": 21, "F 2p": 3, "the rest": 2}, "shares_within_0.3_eV_of_the_conduction_band_bottom_percent": {"Eu 4f": 89, "O 2p": 6, "F 2p": 3, "Mo 4d": 1, "the rest": 2}, "shares_of_the_highest_filled_state_percent": {"Eu 4f": 62, "O 2p": 29, "F 2p": 7, "the rest": 1}, "shares_of_the_lowest_empty_state_percent": {"Eu 4f": 91, "O 2p": 3, "F 2p": 3, "Mo 4d": 1, "the rest": 2}, "other_spins_edge_below_the_valence_band_top_eV": 0.23, "other_spins_edge_above_the_conduction_band_bottom_eV": 3.29, "top_and_bottom_have_opposite_spins": false}, "ground_state": {"method": "r²SCAN", "program": "our DFT code", "energy_above_hull_meV_per_atom": 0, "magnetic_order": "ferromagnetic", "kind_of_order_is_decided_in_this_method": false}, "notes_on_the_results": {"notes": ["The remaining notes are on the crystal's structure and ground state.", "Its Eu has a moment of about 6 μB, which marks it as trivalent, or nearly so. The real trivalent ion has no moment in its ground state, since its orbital moment, which is left out here, cancels its spin. r²SCAN also puts its one empty majority-spin 4f level at or just above the Fermi level, which closes any real gap or makes it far too narrow.", "The magnetic order is undecided, since the lowest states are too close to rank with confidence.", "The gap depends on the order: in r²SCAN and on the same k-points, another state, with opposed spins and no net moment, has a gap that is 0.09 eV wider."]}, "run_times": {"this_property": ["Our DFT code, r²SCAN single point with density of states (28 atoms, 90 k-points, 540-point k-mesh for the density of states, spin-polarised): 5.0 min on 16 vCPUs (AMD EPYC)."]}}